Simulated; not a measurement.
{"formula": "InTi4N2S", "space_group": "P-6m2", "property": "electric field gradients and quadrupole couplings", "method": {"name": "r²SCAN", "program": "dft", "known_error": "In our tests on 74 crystals, 83 quadrupole couplings of various elements lay typically 10% from the measured ones, and within 25% four times in five, though small ones can be far off."}, "notes": ["The gradients are for atoms at rest. Vzz is the tensor's principal value of largest size. A coupling is the size of eQVzz/h, for the isotope's tabulated quadrupole moment Q (Stone, IAEA, INDC(NDS)-0833, 2021). A site's number counts its element's sites in the structure's order.", "Spin–orbit coupling is left out, which can move the gradients at and beside In. In our tests it moved some heavy elements' by next to nothing, and Bi's in Bi₂Se₃ by over half."], "caution": "Some of these results are doubtful; see the notes after them.", "structure": {"cell": {"a": 3.133, "c": 12.464}, "sites": [["In", "1a", 0, 0, 0], ["Ti", "2g", 0, 0, 0.3649], ["Ti", "2h", "1/3", "2/3", 0.1912], ["N", "2i", "2/3", "1/3", 0.274], ["S", "1d", "1/3", "2/3", 0.5]], "relaxed_in": "r²SCAN", "starting_structure": "a calculated one from the Open Quantum Materials Database"}, "values": {"sites": {"In": {"Vzz_1e21_V_per_m2": -23.9, "asymmetry": 0.0, "Vzz_axis": "along c", "isotope": "115In", "quadrupole_coupling_size_MHz": 446, "highest_NQR_line_MHz": 74.4}, "Ti1": {"Vzz_1e21_V_per_m2": 0.37, "asymmetry": 0.0, "isotope": "49Ti", "quadrupole_coupling_size_MHz": 2.21, "highest_NQR_line_MHz": 0.473}, "Ti2": {"Vzz_1e21_V_per_m2": 1.81, "asymmetry": 0.0, "isotope": "49Ti", "quadrupole_coupling_size_MHz": 10.8, "highest_NQR_line_MHz": 2.32}, "N": {"Vzz_1e21_V_per_m2": 0.05, "asymmetry": 0.0, "isotope": "14N", "quadrupole_coupling_size_MHz": 0.024, "highest_NQR_line_MHz": 0.018}, "S": {"Vzz_1e21_V_per_m2": 3.22, "asymmetry": 0.0, "isotope": "33S", "quadrupole_coupling_size_MHz": 5.4, "highest_NQR_line_MHz": 2.7}}}, "ground_state": {"method": "r²SCAN", "program": "dft", "energy_above_hull_meV_per_atom": 25, "magnetic_order": "none"}, "notes_on_the_results": {"notes": ["By Löwdin's projections, In's p orbital along the axis of Vzz holds 1.10 electrons, and the two across it 0.66 each on average. These counts move charge from anions to cations, so they compare only between sites with like neighbours, and to about 0.03 electron. In our tests such counts followed large changes of a gradient, but not always those of about 10%.", "At Ti1, Ti2, N and S, a coarser mesh of k-points may change the gradient by up to a quarter, or by 0.04 × 10²¹ V/m² where it is small."]}, "run_times": {"this_property": ["r²SCAN single point with electric field gradients (8 atoms, 4,732 k-points): 18 s on 16 vCPUs (AMD EPYC).", "r²SCAN single point with electric field gradients (8 atoms, 2,000 k-points): 23 s on 4 vCPUs (AMD EPYC).", "r²SCAN single point (8 atoms, 1,024 k-points): 22 s on 4 vCPUs (AMD EPYC).", "Together these used 7.8 vCPU-minutes."]}}